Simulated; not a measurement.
{"formula": "Mg3Pd12Bi", "space_group": "P4/mmm", "property": "Bader charges", "method": {"name": "r²SCAN, with Bader's analysis of the density", "program": "our DFT code", "known_error": "In our tests on over 100 crystals, our DFT code's and VASP's mean charges of an element differed by 0.01 e in the median, and by about 0.3 e at most, in perchlorates, where our DFT code's match a calculation with all the electrons."}, "notes": ["Sites are numbered by element in the order of the structure's list, and are given only where an element's atoms differ by 0.05 e or more.", "A Bader charge is not an oxidation state: in a salt it's usually smaller, and in an alloy it also counts how the atoms share the space.", "Our own script averages the atoms' charges, and gives any maximum of the density on a bond between two like atoms of a non-metal or metalloid to those atoms.", "Electrons between the atoms, as in an electride, count as an atom's unless the density has a maximum there.", "The values leave out spin–orbit coupling."], "values": {"mean_charges_e": {"Mg": 1.62, "Pd": -0.47, "Bi": 0.73}, "charges_of_unlike_sites_e": {"Pd1": -0.49, "Pd2": -0.26, "Pd3": -0.5, "Pd4": -0.56, "Pd5": -0.4}, "mean_basin_volumes_Å3": {"Mg": 5.4, "Pd": 18.1, "Bi": 18.2}}, "structure": {"cell": {"a": 3.998, "c": 15.701}, "sites": [["Mg", "1a", 0, 0, 0], ["Mg", "2g", 0, 0, 0.2431], ["Pd", "1c", 0.5, 0.5, 0], ["Pd", "1d", 0.5, 0.5, 0.5], ["Pd", "2h", 0.5, 0.5, 0.2435], ["Pd", "4i", 0, 0.5, 0.1214], ["Pd", "4i", 0, 0.5, 0.3664], ["Bi", "1b", 0, 0, 0.5]], "relaxed_in": "r²SCAN", "starting_structure": "a calculated one from the Alexandria database"}, "ground_state": {"method": "r²SCAN", "program": "our DFT code", "energy_above_hull_meV_per_atom": 9, "magnetic_order": "none"}, "run_times": {"this_property": ["Our DFT code, r²SCAN single point with Bader charges (16 atoms, 864 k-points): 27 s on 16 vCPUs (Intel Xeon)."]}}